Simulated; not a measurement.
{"formula": "Y2C", "space_group": "R-3m", "property": "Bader charges", "method": {"name": "r²SCAN+rVV10, with Bader's analysis of the density", "program": "our DFT code", "known_error": "In our tests on over 100 crystals, our DFT code's and VASP's mean charges of an element differed by 0.01 e in the median, and by about 0.3 e at most, in perchlorates, where our DFT code's match a calculation with all the electrons."}, "notes": ["A Bader charge is not an oxidation state: in a salt it's usually smaller, and in an alloy it also counts how the atoms share the space.", "Our own script averages the atoms' charges, and gives any maximum of the density on a bond between two like atoms of a non-metal or metalloid to those atoms.", "Electrons between the atoms, as in an electride, count as an atom's unless the density has a maximum there."], "caution": "The crystal's structure or ground state is in some doubt; see the notes after the results.", "values": {"mean_charges_e": {"Y": 1.34, "C": -2.42}, "mean_basin_volumes_Å3": {"Y": 21.8, "C": 21.4}, "electrons_outside_the_atoms_per_formula_unit": 0.27}, "structure": {"cell": {"a": 3.609, "c": 18.311}, "sites": [["Y", "6c", 0, 0, 0.2601], ["C", "3a", 0, 0, 0]], "relaxed_in": "r²SCAN+rVV10", "starting_structure": "a measured one from the Crystallography Open Database"}, "ground_state": {"method": "r²SCAN+rVV10", "program": "our DFT code", "energy_above_hull_meV_per_atom": 0, "magnetic_order": "ferromagnetic"}, "notes_on_the_results": {"notes": ["The density has maxima away from the nuclei, whose 0.27 electrons per formula unit belong to no atom.", "The basins leave out 6% of the cell, where the density is under 0.001 electrons per bohr³ or belongs to no atom.", "The remaining notes are on the crystal's structure and ground state.", "Learned potentials relaxed some other structures of this formula and put them higher, and DFT didn't calculate them, so one may still be lower.", "DFT often gives a metal weak moments that the real one lacks, so this one's may not be real."]}, "run_times": {"this_property": ["Our DFT code, r²SCAN+rVV10 single point with Bader charges (3 atoms, 2,916 k-points, spin-polarised): 13 s on 16 vCPUs (Intel Xeon)."]}}